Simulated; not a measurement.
{"formula": "KNaZrCl6", "space_group": "P-31c", "property": "electric field gradients and quadrupole couplings", "method": {"name": "r²SCAN+rVV10", "program": "dft", "known_error": "In our tests on 74 crystals, 83 quadrupole couplings of various elements lay typically 10% from the measured ones, and within 25% four times in five, though small ones can be far off."}, "notes": ["The gradients are for atoms at rest. Vzz is the tensor's principal value of largest size. A coupling is the size of eQVzz/h, for the isotope's tabulated quadrupole moment Q (Stone, IAEA, INDC(NDS)-0833, 2021).", "The remaining notes are on the crystal's structure and ground state.", "The gap of a halide in r²SCAN+rVV10 is typically 25 to 35% too narrow, by our tests."], "values": {"sites": {"K": {"Vzz_1e21_V_per_m2": 0.039, "asymmetry": 0.0, "isotope": "39K", "quadrupole_coupling_size_MHz": 0.056, "highest_NQR_line_MHz": 0.028}, "Na": {"Vzz_1e21_V_per_m2": 0.198, "asymmetry": 0.0, "isotope": "23Na", "quadrupole_coupling_size_MHz": 0.499, "highest_NQR_line_MHz": 0.249}, "Zr": {"Vzz_1e21_V_per_m2": -0.35, "asymmetry": 0.0, "isotope": "91Zr", "quadrupole_coupling_size_MHz": 1.48, "highest_NQR_line_MHz": 0.445}, "Cl": {"Vzz_1e21_V_per_m2": 5.91, "asymmetry": 0.2, "Vzz_axis": "towards a neighbouring Zr", "isotope": "35Cl", "quadrupole_coupling_size_MHz": 11.7, "highest_NQR_line_MHz": 5.88}}}, "structure": {"cell": {"a": 6.894, "c": 12.684}, "sites": [["K", "2b", 0, 0, 0], ["Na", "2c", "1/3", "2/3", 0.25], ["Zr", "2d", "2/3", "1/3", 0.25], ["Cl", "12i", 0.031, 0.3842, 0.6368]], "relaxed_in": "r²SCAN+rVV10", "starting_structure": "a calculated one from the Alexandria database"}, "ground_state": {"method": "r²SCAN+rVV10", "program": "dft", "energy_above_hull_meV_per_atom": 17, "magnetic_order": "none"}, "notes_on_the_results": {"notes": ["By Löwdin's projections, Cl's p orbital along the axis of Vzz holds 1.77 electrons, and the two across it 1.88 each on average. These counts move charge from anions to cations, so they compare only between sites with like neighbours, and to about 0.03 electron. In our tests an imbalance of under 0.2 electron followed the gradient poorly."]}, "run_times": {"this_property": ["r²SCAN+rVV10 single point with electric field gradients (18 atoms, 75 k-points): 32 s on 4 vCPUs (Intel Xeon).", "r²SCAN+rVV10 single point (18 atoms, 75 k-points): 1.7 min on 4 vCPUs (Intel Xeon).", "Together these used 8.9 vCPU-minutes."]}}